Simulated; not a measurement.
{"formula": "FeSc4Cl5", "space_group": "P4_2/nnm", "property": "magnetic ground state among collinear orders", "method": {"name": "r²SCAN", "program": "dft", "known_error": "On insulators without a U in our tests, it told rightly whether a magnet has a net moment or is an antiferromagnet in 124 of 135, missed measured ordered moments by 0.4 μB on average, and gave an order to 9 of 22 that really have none. Its competing phases and elements may have used any of our builds. Put on one zero, their energies agreed within 0.13 meV per atom in nine of ten, but about one magnetic run in fifty ended in another state."}, "notes": ["The moments are spins alone, and a site's is that within a sphere whose radius is about 0.4 of its atom's shortest bond.", "A label such as Sc1 counts that element's sites, in the structure's order."], "caution": "Some of these results are doubtful; see the notes after them.", "values": {"magnetic_order": "antiferromagnetic", "kind_of_order_is_decided_in_this_method": false, "net_moment_μB_per_formula_unit": 0.0, "site_moments_μB": {"Fe": [0.57, -0.57], "Sc1": [0.08, -0.08], "Sc2": [0.07, -0.07], "Sc3": [0.07, -0.07]}, "list_of_orders": [{"order": "parallel spins on Fe (0.3 μB on Fe)", "energy_meV_per_magnetic_atom": -0.2}, {"order": "no moments", "energy_meV_per_magnetic_atom": 0}]}, "structure": {"origin_choice": 2, "cell": {"a": 10.599, "c": 15.393}, "sites": [["Fe", "8m", 0.1491, 0.8509, 0.1809], ["Sc", "8m", 0.1154, 0.8846, 0.3452], ["Sc", "8m", 0.1366, 0.8634, 0.0222], ["Sc", "16n", 0.0783, 0.1332, 0.8272], ["Cl", "8k", 0.1168, 0.1168, 0], ["Cl", "8m", 0.1073, 0.8927, 0.8388], ["Cl", "8m", 0.126, 0.874, 0.5182], ["Cl", "16n", 0.1284, 0.1462, 0.3365]], "relaxed_in": "r²SCAN", "starting_structure": "a calculated one from the Materials Project"}, "ground_state": {"method": "r²SCAN", "program": "dft", "energy_above_hull_meV_per_atom": 0}, "notes_on_the_results": {"notes": ["By their coarse meshes of k-points, the list's energies can be several meV off.", "The lowest orders that were compared lie within 1 meV per magnetic atom of each other, so in this method the crystal would order only below about 10 K, if at all, unless other pairs of spins couple more strongly.", "The magnetic order is undecided, since the lowest states are too close to rank with confidence. The values are for one of them. Spins are parallel out to 3.02 Å, and opposed in all of the Fe–Fe pairs at 7.14 Å and in none at 8.72 Å. The spins form (100) layers 2.1 to 3.2 Å apart, two up and two down.", "This is the lowest state found from eight collinear starts. The list's distances and energies, per Fe, are from rougher runs with fewer k-points, on the structure relaxed from parallel spins. With the two compared states relaxed and with the full k-points, this state lies 0.4 meV per Fe below the state whose large Fe spins are parallel.", "Without a U, the gap in r²SCAN of a compound with moments on an open d shell can be several times too narrow."]}}